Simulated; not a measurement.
{"formula": "Dy2Mo2O7", "space_group": "I4_1/a", "property": "dielectric response", "method": {"name": "r²SCAN+U (U = 2.7 eV on Mo) finite displacements for the vibrations and the Born charges, by forces and Berry phases, and HSE06 perturbation theory for the electronic permittivity, at 0 K, in its magnetic order", "program": "our DFT code", "known_error": "In our tests of this method on magnetic insulators in which HSE06 gave a value, most of them with a U, the electronic permittivity was typically 5% from the measured one (12 crystals, whose mean errors reached 10%), and the static one typically 7% (15, many measured at room temperature, whose mean errors reached 21%), but no tested crystal had 4f in the core or had a moment on a 4d or 5d metal."}, "notes": ["Perturbation theory here doesn't take r²SCAN with spin, so the electronic permittivity is HSE06's, on the same structure.", "The indices and the reflectance, at normal incidence, hold well below the gap and above the vibrations, and the polarisability is by Clausius and Mossotti's relation. A single permittivity is a mean over directions, and the single index and the reflectance follow from the mean electronic permittivity. The principal indices are listed lowest first, and the birefringence is their spread.", "Tensors have x along a and y in the plane of a and b, and a Born tensor is that of the atom at its site's listed position, with a row for each direction of the field. An element's sites are numbered in the structure's order.", "The listed frequencies are harmonic, at Γ and transverse, with each degenerate set given once. Stability away from Γ wasn't calculated.", "The remaining notes are on the crystal's structure and ground state.", "Dy is calculated as trivalent, with its 4f electrons held in the core, so their moment and levels are left out. Its PAW file is pslibrary's, regenerated with an added f projector that was set by agreement with VASP.", "The gap in r²SCAN+U may be too narrow, but a U on Mo or W can also open a gap in a crystal that is really a metal.", "r²SCAN+U can choose the wrong magnetic order, or give one to a crystal that really has none.", "With a U, an order of the d orbitals can distort a crystal far more than it really does."], "caution": "Some of these results are doubtful; see the notes after them.", "structure": {"origin_choice": 2, "cell": {"a": 7.279, "c": 10.265}, "sites": [["Dy", "8c", 0, 0, 0], ["Mo", "8d", 0, 0, 0.5], ["O", "4a", 0, 0.25, 0.125], ["O", "8e", 0, 0.25, 0.4124], ["O", "16f", 0.211, 0.0335, 0.633]], "relaxed_in": "r²SCAN+U (U = 2.7 eV on Mo)", "starting_structure": "a calculated one from the Materials Project"}, "values": {"static_permittivity": 31.6, "electronic_permittivity": 5.86, "ionic_permittivity": 25.8, "refractive_index": 2.42, "principal_refractive_indices": [2.417, 2.417, 2.427], "birefringence": 0.01, "reflectance_below_the_gap": 0.172, "electronic_polarisability_Å3_per_formula_unit": 20.1, "static_permittivity_tensor": [[30.0, 0, 0], [0, 30.0, 0], [0, 0, 34.9]], "electronic_permittivity_tensor": [[5.84, 0, 0], [0, 5.84, 0], [0, 0, 5.89]], "born_charges_e": [{"site": "Dy", "mean": 3.98, "tensor": [[3.99, 0.05, -0.21], [-0.17, 3.99, 0.04], [0.2, 0.05, 3.97]]}, {"site": "Mo", "mean": 5.39, "tensor": [[5.78, -0.37, -0.73], [-0.2, 5.14, -1.0], [-0.91, -0.88, 5.24]]}, {"site": "O1", "mean": -2.67, "tensor": [[-2.68, -0.04, 0], [0.04, -2.68, 0], [0, 0, -2.66]]}, {"site": "O2", "mean": -2.7, "tensor": [[-1.75, 0.12, 0], [-0.38, -4.25, 0], [0, 0, -2.11]]}, {"site": "O3", "mean": -2.67, "tensor": [[-2.28, -0.49, -0.68], [-0.24, -2.83, -0.96], [-0.51, -1.05, -2.89]]}], "infrared_active_frequencies_cm-1": [48, 73, 101, 105, 130, 131, 156, 172, 228, 242, 258, 272, 315, 360, 380, 435, 450, 465, 536, 546, 613], "permittivity_that_each_adds": [3.22, 4.54, 4.8, 1.73, 0.51, 0.1, 0.46, 0.35, 1.4, 0.35, 0.13, 0.0, 1.16, 1.87, 2.54, 0.09, 1.07, 0.25, 0.75, 0.4, 0.02], "other_optical_frequencies_cm-1": [51, 83, 160, 209, 216, 226, 251, 302, 305, 329, 331, 337, 368, 393, 407, 411, 447, 506, 551, 552, 577, 609, 611, 741, 744], "highest_polar_longitudinal_frequency_cm-1": 684}, "ground_state": {"method": "r²SCAN+U", "program": "our DFT code", "energy_above_hull_meV_per_atom": 0, "magnetic_order_without_4f_moments": "ferromagnetic"}, "notes_on_the_results": {"notes": ["Of the 25.8 that the ions add to the mean permittivity, 4.80 comes from the vibration at 101 cm⁻¹ (kinetic energy 54% Dy, 31% Mo and 15% O), 4.54 from that at 73 cm⁻¹ (84% Dy) and 3.22 from that at 48 cm⁻¹ (96% Dy). The polar vibrations' mean frequency, weighted by what each adds and taken over inverse squares, is 92 cm⁻¹.", "The lowest optical vibration's kinetic energy is 96% Dy, and the highest one's 100% O.", "Where the gap without exact exchange is narrow or closed, as it is here, HSE06's electronic permittivity can be far off.", "The structure's symmetry forbids piezoelectricity.", "For comparison, the crystal was relaxed again and calculated wholly in PBEsol, with a U of 4.38 eV on Mo. Its volume there is 1.3% smaller. Its gap on the k-mesh is then 1.01 eV. That gives a mean electronic permittivity of 5.98 and a static one of 30.0, with the lowest vibration at 49 cm⁻¹. That relaxation, and any run in PBEsol with phonons or Berry phases, count in this record's times, but not in its values.", "The remaining notes are on the crystal's structure and ground state.", "The crystal's relaxation began in space group Fd-3m with 22 atoms in the primitive cell, and didn't keep that symmetry.", "The gap depends on the magnetic order: on the k-points of the final runs in r²SCAN+U, an order with opposed spins at +9.0 meV per Mo has a gap about 0.3 eV wider than the given order's."]}, "run_times": {"this_property": ["Our DFT code, r²SCAN+U finite-difference Γ-point phonons with their ground state (22 atoms, 108 k-points, spin-polarised): 20 min on 16 vCPUs (Intel Xeon).", "Our DFT code, r²SCAN+U single point with Berry-phase polarisation, 18 runs (22 atoms, 5×5×5 k-mesh, spin-polarised): 8 to 94 s each on 16 vCPUs (Intel Xeon), summing to 19 min.", "Our DFT code, HSE06 single point (22 atoms, 3×3×3 k-mesh, spin-polarised): 2.2 min on 16 vCPUs (Intel Xeon).", "Our DFT code, HSE06 DFPT permittivity and Born charges with their ground state (22 atoms, 3×3×3 k-mesh, 4×4×4 k-mesh for the field's response in a reduced basis, 2×2×2 k-mesh for the exact exchange in that response, spin-polarised): 57 min on 32 vCPUs (Intel Xeon).", "Our DFT code, PBEsol+U single point, 4 runs (22 atoms, spin-polarised): from 12 s (3×3×3 k-mesh, light settings) to 57 s (4×4×4 k-mesh) on 4 vCPUs (Intel Xeon), summing to 2.1 min.", "Our DFT code, PBEsol+U search for the lowest filling of the orbitals, 2 runs (22 atoms, 2×2×2 k-mesh, spin-polarised, light settings): 8 s to 1.7 min each on 4 vCPUs (Intel Xeon).", "Our DFT code, PBEsol+U relaxation, 2 runs (22 atoms, spin-polarised): 34 s (5×5×5 k-mesh, 2 steps) and 84 s (4×4×4 k-mesh, 9 steps) on 16 vCPUs (Intel Xeon).", "Our DFT code, PBEsol+U single point with band energies, 3 runs (22 atoms, 5×5×5 k-mesh, spin-polarised): from 15 s (bands at 29 k-points) to 19 s (bands at 46 k-points) on 16 vCPUs (Intel Xeon), summing to 51 s.", "Our DFT code, PBEsol+U DFPT Γ-point phonons, permittivity and Born charges with their ground state (22 atoms, 108 k-points, 192-point k-mesh for the field's response in a reduced basis, spin-polarised): 37 min on 16 vCPUs (Intel Xeon).", "Together these used 52 vCPU-hours."]}}